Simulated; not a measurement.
{"formula": "Ba2NdBiO6", "space_group": "C2/m", "property": "elastic stiffness", "method": {"name": "r²SCAN, from the stresses under strains of about 1% with the atoms relaxed, at 0 K", "program": "our DFT code", "known_error": "In our tests of r²SCAN on semiconductors and insulators without moments, the bulk modulus was typically 6% from the measured one (167 crystals), and the shear modulus 4%, mostly too high (57)."}, "notes": ["The constants are the independent ones, in Voigt's notation, with x along a and y in the plane of a and b.", "The first three moduli are a polycrystal's, as Hill's means of Reuss's and Voigt's bounds, and they give the sound speeds and the Debye temperature. The hydrostatic bulk modulus is a single crystal's, in the limit of zero pressure. The minimum conductivity is Cahill's estimate of what vibrations alone would carry in the same solid fully disordered, at high temperature, and isn't the crystal's.", "An elastically stable crystal can still have unstable vibrations.", "With 4f held in the core, any softening from those electrons' order or their response to a strain is left out. In our tests on 19 such crystals of trivalent lanthanides, eight of them elements, the bulk modulus was typically 4% from the measured one.", "The values leave out spin–orbit coupling.", "The remaining notes are on the crystal's structure and ground state.", "Nd is calculated as trivalent, with its 4f electrons held in the core, so their moment and levels are left out. Its PAW file is pslibrary's, regenerated with an added f projector that was set by agreement with VASP.", "The gap in r²SCAN is usually too narrow, but the 4f levels that are left out, above all Pr's and Tb's, can really lie inside a wide gap, and make the real one narrower still.", "The ground state's values with spin–orbit coupling are our DFT code's without it, plus the changes that VASP finds in r²SCAN, since our DFT code can't add it with our PAW files that hold 4f electrons in the core."], "values": {"bulk_modulus_GPa": 120, "shear_modulus_GPa": 50.1, "young_modulus_GPa": 132, "poisson_ratio": 0.32, "elastically_stable": true, "elastic_constants_GPa": {"C11": 205, "C12": 64.4, "C13": 89.1, "C22": 197, "C23": 90.3, "C33": 197, "C44": 43.8, "C55": 67.9, "C66": 35.3, "C15": 8.0, "C25": -15.3, "C35": -11.1, "C46": -11.1}, "density_g_per_cm3": 7.19, "hydrostatic_bulk_modulus_GPa": 120, "bulk_modulus_bounds_GPa": [120, 121], "shear_modulus_bounds_GPa": [47.1, 53.0], "universal_anisotropy_index": 0.64, "bulk_over_shear_modulus": 2.4, "young_moduli_along_x_y_z_GPa": [158, 150, 135], "linear_compressibilities_along_x_y_z_per_TPa": [2.82, 3.1, 2.43], "longitudinal_sound_speed_km_per_s": 5.1, "transverse_sound_speed_km_per_s": 2.64, "mean_sound_speed_km_per_s": 2.95, "debye_temperature_K": 344, "minimum_lattice_thermal_conductivity_W_per_m_K": 0.88}, "structure": {"cell": {"a": 10.659, "b": 6.169, "c": 6.222, "beta": 125.24}, "sites": [["Ba", "4i", 0.2481, 0, 0.7413], ["Nd", "2a", 0, 0, 0], ["Bi", "2d", 0, 0.5, 0.5], ["O", "4i", 0.2638, 0, 0.1918], ["O", "8j", 0.0395, 0.2604, 0.3042]], "relaxed_in": "r²SCAN", "starting_structure": "a calculated one from the Materials Project"}, "ground_state": {"method": "r²SCAN", "program": "our DFT code", "energy_above_hull_meV_per_atom": 0, "magnetic_order_without_4f_moments": "none"}, "run_times": {"this_property": ["Our DFT code, r²SCAN relaxation in a fixed cell for the elastic constants, 9 runs (10 atoms, 5×5×5 k-mesh): from 10 s (1 step) to 20 s (5 steps) on 16 vCPUs (AMD EPYC), summing to 2.2 min."]}}